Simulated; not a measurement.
{"formula": "YCuS2", "space_group": "Pnma", "property": "point defect", "of": {"defect": "Cr on Cu's site"}, "method": {"name": "HSE06 supercell at one k-point, with the atoms held where r²SCAN left them after a search in PBEsol, and corrected for its size", "program": "VASP 6.6.1, with our DFT code for the band gap and the permittivities, and pydefect 0.10.1 for the correction", "known_error": "Twelve levels of V to Ni in five semiconductors, none an oxide or halide, lay 0.2 eV too near the valence band on average and up to 0.75."}, "notes": ["Charges from +3 to −3 were calculated, in a supercell of 64 atoms whose images lie 10.1 Å apart. There, at one mean-value k-point, away from Γ, VASP relaxed 36 defect structures with PBEsol, and then, with r²SCAN, the best at each charge that the defect held. A relaxation stops, often at its first step in the second functional, once it is predicted to gain under 4 meV more in the first or 8 meV in the second, and that gain is counted. One that runs out of steps may have up to 50 meV left. The size correction (after Kumagai and Oba) uses a static permittivity of 13.3 to 16.0 by axis.", "Where Cr has a partly filled d or f shell, its levels are less sure, since its structures and spins are r²SCAN's, and a hybrid too can misplace such a shell.", "Only the nearest neighbours are listed, so longer bonds may be left out.", "The remaining notes are on the crystal's structure and ground state.", "r²SCAN puts Cu's and Ag's filled d levels too high, so such a compound's gap is typically 0.6 to 1.1 eV too narrow, and can close."], "caution": "Some of these results are doubtful; see the notes after them.", "values": {"host_band_gap_eV": 2.67, "stable_charges": [1, 0], "transition_levels": [{"charges": "+1/0", "above_valence_band_eV": 0.95, "below_conduction_band_eV": 1.72}]}, "structure": {"cell": {"a": 13.454, "b": 3.946, "c": 6.245}, "sites": [["Y", "4c", 0.1345, 0.25, 0.0023], ["Cu", "4c", 0.4565, 0.25, 0.1218], ["S", "4c", 0.2979, 0.25, 0.2562], ["S", "4c", 0.4612, 0.25, 0.7461]], "relaxed_in": "r²SCAN", "starting_structure": "a measured one from the Crystallography Open Database"}, "ground_state": {"method": "r²SCAN", "program": "our DFT code", "energy_above_hull_meV_per_atom": 0, "magnetic_order": "none"}, "notes_on_the_results": {"notes": ["VASP then ran HSE06 on five of the defect's structures and on the perfect cell, with the atoms held. Those are the states that were stable in r²SCAN or might become so, and the hybrid hasn't tested any other charge. The valence-band top is the perfect cell's highest level, moved by r²SCAN's step from its k-point to the true top, and the gap of 2.7 eV is HSE06's by our DFT code.", "As the Fermi level rises through the gap, the defect's charge goes from +1 to 0. (+1/0) lies 0.95 eV above the valence-band top and 1.72 eV below the conduction-band bottom. No negative state was found to be stable in the gap (though the crossing (0/−1) lies only 0.07 eV inside the conduction band).", "Counting from the valence-band top, the study from r²SCAN's energies, in the same gap, has (+2/+1) at 0.42 eV; (+1/0) at 1.06 eV; (0/−1) at 2.65 eV.", "At a charge of +1, with four unpaired electrons and 95% of the atoms' spin on one Cr, it has 4 S at 2.33 to 2.41 Å and 2 Cu at 2.76 Å, where Cu had 4 S at 2.29 to 2.41 Å and 2 Cu at 2.75 Å. At a charge of 0, with five unpaired electrons and 91% of the atoms' spin on one Cr, it has 4 S at 2.41 to 2.45 Å and 2 Cu at 2.79 Å, where Cu had 4 S at 2.29 to 2.41 Å and 2 Cu at 2.75 Å.", "HSE06 often makes so wide a gap too narrow, by a few tenths of an eV or, in the widest, by over 2 eV, so levels may lie further from one edge or both than is given, and one just inside the true gap may be missed.", "Another form of this crystal is 1 meV per atom lower, so this one may be unstable to a distortion that this supercell can't hold."]}, "run_times": {"this_property": ["Our DFT code, r²SCAN single point (16 atoms, 30 k-points): 10 s on 4 vCPUs (AMD EPYC).", "Our DFT code, HSE06 single point with band energies (16 atoms, 30 k-points, bands at 4 k-points): 1.8 min on 16 vCPUs (AMD EPYC).", "Our DFT code, r²SCAN single point with band energies (16 atoms, 64 k-points, bands at 4 k-points): 16 s on 4 vCPUs (AMD EPYC).", "Our DFT code, r²SCAN DFPT Γ-point phonons, permittivity and Born charges with their ground state (16 atoms, 48 k-points, further k-points of its own for the field's response): 88 s on 16 vCPUs (AMD EPYC).", "pydefect, finite-size charge corrections, 42 runs: 2 to 4 s each on 4 vCPUs, summing to 1.7 min.", "Its runs, timed or not, include those on the perfect crystal, and the semilocal search for the defect's structures."]}}